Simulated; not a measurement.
{"formula": "Ba9Pb3N2", "space_group": "P-3m1", "property": "band gap", "method": {"name": "HSE06, without phonons or spin–orbit coupling, but for the values that name the coupling", "program": "dft", "known_error": "In our tests HSE06 closed several narrow gaps, of up to 0.3 eV, and an optical one of 0.75 eV. A zero can also be false where the real crystal has a lower symmetry."}, "notes": ["The calculation keeps the crystal's symmetry, so it could miss a gap that needs orbitals or charges to order, or atoms to pair."], "values": {"band_gap_eV": 0.0, "band_gap_with_spin_orbit_eV": 0.0}, "structure": {"cell": {"a": 7.877, "c": 9.708}, "sites": [["Ba", "3e", 0.5, 0, 0], ["Ba", "6i", 0.1754, 0.8246, 0.3218], ["Pb", "1a", 0, 0, 0], ["Pb", "2d", "1/3", "2/3", 0.6652], ["N", "2d", "1/3", "2/3", 0.1824]], "relaxed_in": "r²SCAN", "starting_structure": "a calculated one from the Alexandria database"}, "ground_state": {"method": "r²SCAN", "program": "dft", "energy_above_hull_meV_per_atom": 0, "band_gap_eV": 0.0, "band_gap_with_spin_orbit_eV": 0.0, "magnetic_order": "none"}, "notes_on_the_results": {"notes": ["The valence and conduction bands overlap, by at least 0.28 eV.", "When HSE06 is made self-consistent with spin–orbit coupling, any gap is still under 0.05 eV.", "The remaining notes are on the crystal's structure and ground state.", "Spin–orbit coupling takes the ground state's density of states at the Fermi level from 0.22 to 0.27 per eV per atom."]}, "run_times": {"this_property": ["HSE06 single point with band energies (14 atoms, 36 k-points, bands at 8 k-points): 38 s on 16 vCPUs (AMD EPYC).", "HSE06+SOC single point with band energies (14 atoms, 36 k-points, bands at 3 k-points): 6.4 min on 32 vCPUs (Intel Xeon).", "Together these used 3.6 vCPU-hours."]}}